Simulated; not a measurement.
{"formula": "Sc6MoO12", "space_group": "R-3", "property": "point defect", "of": {"defect": "Sc vacancy"}, "method": {"name": "r²SCAN supercell at one k-point, searched from several starting structures in PBEsol, corrected for its size, and set against HSE06's band edges", "program": "VASP 6.6.1, with our DFT code for the band edges and the permittivity, and pydefect 0.10.1 for the correction"}, "notes": ["Charges from +3 to −3 were calculated, in a supercell of 114 atoms whose images lie 11.0 Å apart. There, at one mean-value k-point, away from Γ, VASP relaxed 65 defect structures with PBEsol, and then, with r²SCAN, the best at each charge that the defect held. A relaxation stops, often at its first step in the second functional, once it is predicted to gain under 4 meV more in the first or 8 meV in the second, and that gain is counted. One that runs out of steps may have up to 50 meV left. The size correction (after Kumagai and Oba) uses a static permittivity of 26 to 48 by axis.", "The remaining notes are on the crystal's structure and ground state.", "The gap in r²SCAN is typically 20 to 30% too narrow, by our tests."], "caution": "Some of these results are doubtful; see the notes after them.", "structure": {"cell": {"a": 9.228, "c": 8.729}, "sites": [["Sc", "18f", 0.0336, 0.2504, 0.6391], ["Mo", "3a", 0, 0, 0], ["O", "18f", 0.0251, 0.185, 0.8798], ["O", "18f", 0.0245, 0.217, 0.3946]], "relaxed_in": "r²SCAN", "starting_structure": "a calculated one from the Alexandria database"}, "values": {"host_band_gap_eV": 3.8, "stable_charges": null, "transition_levels": [{"charges": "+3/+2", "above_valence_band_eV": 0.79, "below_conduction_band_eV": 3.01}, {"charges": "+2/+1", "above_valence_band_eV": 1.37, "below_conduction_band_eV": 2.43}, {"charges": "+1/0", "above_valence_band_eV": 1.48, "below_conduction_band_eV": 2.32}, {"charges": "0/-1", "above_valence_band_eV": null, "below_conduction_band_eV": null}, {"charges": "-1/-3", "above_valence_band_eV": null, "below_conduction_band_eV": null}], "formation_energy_with_fermi_level_at_valence_band_top_eV": {"+3": 1.35, "+2": 2.13, "+1": 3.5, "0": 4.99, "-1": null, "-3": 9.77}, "formation_energy_with_fermi_level_in_mid_gap_eV": null, "growth_for_these_energies": {"favours_the_defect": "most", "chemical_potentials_from_elements_at_0_K_eV": {"Sc": -7.99}, "in_equilibrium_with": ["the phases into which the crystal would decompose, in its place", "O₂ gas at 1000 K and 1 bar", "solid Sc₂O₃ from the Materials Project"]}, "opposite_growth": {"chemical_potentials_from_elements_at_0_K_eV": {"Sc": -6.11}, "in_equilibrium_with": ["the phases into which the crystal would decompose, in its place", "solid Sc₂O₃ from the Materials Project", "solid Sc₂Mo₃O₁₂ from the Materials Project", "solid MoO₂ from the Materials Project"], "adds_to_formation_energy_eV": 1.88}, "unpaired_electrons": {"+3": 0, "+2": 1, "+1": 0, "0": 1, "-1": 0, "-3": 0}}, "ground_state": {"method": "r²SCAN", "program": "our DFT code", "energy_above_hull_meV_per_atom": 9, "magnetic_order": "none"}, "notes_on_the_results": {"notes": ["Aligned by the mean electrostatic potential, HSE06's valence-band top lies 0.66 eV below r²SCAN's, and its conduction-band bottom 0.33 eV above r²SCAN's, whose gap is 2.81 eV with the supercell's settings. Unless it is said below, a deep level stays put while those edges move, so its depth changes by that edge's shift.", "At a charge of −3, its 6 nearest O (at first 2.03 to 2.21 Å away) move by up to 0.3 Å outwards. At a charge of 0, with one unpaired electron and 89% of the atoms' spin on two O, one O atom nearby moves 1.0 Å, and then has 1 O at 1.35 Å. At a charge of +1, one O atom nearby moves 1.8 Å, into the empty site, and then has 2 O at 1.47 Å. At a charge of +2, with one unpaired electron and 89% of the atoms' spin on three O, one O atom nearby moves 1.7 Å, into the empty site, and then has 2 O at 1.34 to 1.37 Å. At a charge of +3, one O atom nearby moves 1.6 Å towards the site, and then has 2 O at 1.41 to 1.45 Å, while one other O atom moves 1.0 Å towards the site, and 4 atoms have between them formed 3 O–O bonds of 1.41 to 1.48 Å.", "These energies put the crystal 9 meV per atom above its competing phases of other formulas, which is within the functional's error, so it is taken as level with them, which narrows the chemical potentials' range or fixes them.", "The following capture's numbers are only for information, and aren't settled, since the energy of one of its two charges isn't. At a charge of 0 the defect can capture an electron from the conduction-band bottom, which frees 2.08 eV. The atoms then move, by 2.7 amu^½ Å in mass-weighted distance, and give 1.32 eV to phonons, so the emission peaks at 0.76 eV. Of that relaxation, 0.30 eV is the correction for the cell's size, mostly for the ions' polarisation beyond it. The motion and its forces are only those within the cell. By the forces that set off that motion, the phonons' mean energy is 77 meV, and so the Huang–Rhys factor is 17. That makes the band 0.75 eV wide at half its height in the cold, and 0.79 eV at 300 K. The two states' parabolas cross 0.11 eV up, which is the classical barrier to capture without light. Any error in HSE06's gap passes into these energies. This capture is at the level (0/−1), 1.72 eV above the valence-band top and 2.08 eV below the conduction-band bottom. That isn't among the levels above, since the state at a charge of −1 misses being stable by 0.12 eV where it comes nearest. In that state, its 6 nearest O (at first 2.03 to 2.21 Å away) move by up to 0.3 Å outwards and 0.5 Å inwards, and two O have formed a bond of 1.50 Å.", "At a charge of −1 at least one starting structure didn't settle, or rearranged the whole cell, and is left out. At a charge of −1 or above, the vacancy's holes can bond the anions around it in many ways. So further starting structures brought those anions together, or moved one towards the empty site. The most promising new structures, if any, were also relaxed in r²SCAN, and count where it finds them clearly lower. A still lower one isn't ruled out.", "The closed shell at a charge of −1 came out unstable beside a stable open one, from whose structure it wasn't started. So a lower form or spin of it may have been missed, and its energy and levels aren't settled. That charge may be the lowest in mid-gap, so the energy there isn't settled.", "These numbers aren't settled, and are only for information. The charges that came out stable are +3, +2, +1, 0 and −3. With the Fermi level at the valence-band top, the formation energy came out at 6.70 eV at a charge of −1. Counted from the valence-band top, the runs put the level (0/−3) at 1.59 eV. In mid-gap the formation energy came out at 4.07 eV.", "With the Fermi level at the valence-band top, the formation energy is 8.40 eV at a charge of −2. By these runs that charge is never stable.", "O₂ is taken as no richer than at 1000 K and 1 bar, and all else is at 0 K. With the Fermi level less than 0.54 eV below the conduction-band bottom its energy is below zero, so it would form until it had pushed the Fermi level back.", "By this method, the last hole at a charge of +3 is bound hardly more deeply, if at all, than one that traps itself in the perfect crystal, which gains 0.68 eV with its self-interaction avoided. So it may belong or pass to the host, and that charge may not be stable. The charge +1 is stable by only 0.06 eV, which is within this method's error, so it may not be stable at all. Only the nearest neighbours are listed, so longer bonds may be left out. In such a compound of Mo, HSE06's gap may be too wide as well as too narrow, and the levels' depths err with it. The edges' error also passes into the formation energies of charged states, and of those with a shallow or localised carrier."], "on_the_method": {"known_error": "This sort of defect wasn't checked systematically, but donors' levels deeper than 0.1 eV were 0.4 eV from measured ones on average, and anion vacancies' 0.6 eV; formation energies were 0.5 eV off for Schottky and Frenkel pairs, nearly all in halides, and a like calculation of neutral oxygen vacancies was 0.8 eV off."}}, "run_times": {"this_property": ["Our DFT code, r²SCAN single point (19 atoms, 54 k-points): 12 s on 4 vCPUs (Intel Xeon 6975P-C).", "Our DFT code, HSE06 single point with band energies (19 atoms, 54 k-points, bands at 6 k-points): 1.7 min on 16 vCPUs (AMD EPYC).", "Our DFT code, r²SCAN single point with band energies (19 atoms, 100 k-points, bands at 4 k-points): 14 s on 4 vCPUs (Intel Xeon Platinum 8488C).", "Our DFT code, r²SCAN DFPT Γ-point phonons, permittivity and Born charges with their ground state (19 atoms, 81 k-points, further k-points of its own for the field's response): 41 s on 16 vCPUs (AMD EPYC).", "pydefect, finite-size charge corrections, 84 runs: 2 to 4 s each on 4 vCPUs, summing to 3.2 min.", "Its runs, timed or not, include those on the perfect crystal, and any on an element, but not those behind its hull of competing phases."]}}